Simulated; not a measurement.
{"formula": "V2BC", "space_group": "Cmcm", "property": "optical response and colour of a metal", "method": {"name": "r²SCAN", "program": "dft", "known_error": "In our tests on 21 metals, its reflectance near 633 nm missed the measured one by 4 percentage points in the median, but by 19 to 28 in copper, TiN and AuAl₂, and in an earlier test by 38 in VN."}, "notes": ["The spectrum is that of independent particles, without local fields or spin–orbit coupling. The free electrons' damping isn't calculated, but taken as 0.1 eV. The transitions between bands are smeared by 0.1 eV, and their lifetimes, which would smooth peaks and dips, are left out.", "A reflectance is a flat surface's at normal incidence, and the colour is that of its mirror reflection in daylight. They and ε are means over polarisations. The film is free-standing and has that mean ε, and the sunlight is AM1.5G. The sphere is far smaller than the wavelength, and a value for a range is a mean over photon energy.", "The lowest plasmon is taken as the first energy at which ε₁ rises through zero with an ε₂ under 2, or under 5 if that zero is sharp. The strongest peak of energy loss can lie far higher. Over 8 eV ε₁ often grazes zero, so the plasmon can be many eV wide, and another zero could have counted. Its energy hasn't been tested against measurement."], "structure": {"cell": {"a": 2.988, "b": 16.55, "c": 2.942}, "sites": [["V", "4c", 0, 0.0715, 0.25], ["V", "4c", 0, 0.309, 0.25], ["B", "4c", 0, 0.4702, 0.25], ["C", "4c", 0, 0.189, 0.25]], "relaxed_in": "r²SCAN", "starting_structure": "a calculated one from the Alexandria database"}, "values": {"unscreened_plasma_energy_of_free_electrons_eV": 4.22, "least_unscreened_plasma_energy_over_polarisations_eV": 4.0, "polarisation_of_plasmon_and_onset": "none, as they are those of the mean ε", "lowest_plasmon_eV": 12.01, "interband_onset_eV": null, "reflectance_percent": {"450 nm": 46, "550 nm": 52, "633 nm": 58, "650 nm": 59}, "permittivity_at_633_nm": {"ε1": -1.9, "ε2": 23}, "interband_ε2": {"0.5 eV": 55, "0.75 eV": 35, "1 eV": 23, "1.25 eV": 26, "1.5 eV": 30, "2 eV": 22, "3 eV": 16, "5 eV": 12}, "plasmonic_quality_−ε1/ε2_at_633_nm": 0.08, "colour_CIELAB": {"L*": 78, "a*": 3, "b*": 6, "C*": 7}, "sunlight_absorbed_by_an_opaque_piece_percent": 43, "daylight_through_a_10_nm_film_percent": 24, "width_of_hyperbolic_range_eV": 0.0, "absorption_of_a_small_sphere_in_water_um2_per_um3": {"400 to 700 nm": 14, "700 to 1350 nm": 4.5}, "mean_interband_ε2_from_800_to_2500_nm": 32}, "ground_state": {"method": "r²SCAN", "program": "dft", "energy_above_hull_meV_per_atom": 46, "magnetic_order": "none"}, "notes_on_the_results": {"notes": ["The free electrons' plasma energy is 4.22 eV (4.0 along a, 4.3 along b and 4.3 along c). The mean ε₁ first rises through zero at 1.04 eV, but with an ε₂ of 24 that is too damped to count as a plasmon. The lowest zero that is sharp, or has little loss, is the plasmon at 12.01 eV.", "Up to 8 eV, the mean ε₂ of the transitions between bands has a local peak of 31 at 1.6 eV. It is already over 1 at 0.3 eV, the lowest energy that is looked at, so no onset is given. A clear window, in which it stays under 1 just above the plasmon, is looked for only where the plasmon lies under 5 eV.", "At 633 nm, by axis, ε is −3.9 + 21i along a, 1.8 + 30i along b and −3.7 + 18i along c. Depending on the polarisation, it reflects 58% along a, 59% along b and 57% along c, a contrast of 2 points.", "The absorption of a small sphere of it in water has no strong, clear peak between 0.5 and 5 eV, but rises to 40 μm² per μm³ by 5 eV. The sphere's plasmon needs ε₁ near −3.5 and a small ε₂.", "From 1.54 eV to 2.56 eV, ε₁ is negative for one polarisation and positive for another, and that is the widest of several such stretches. But to count as hyperbolic it has to be larger in size than ε₂ in both, and no such range is 0.05 eV wide. Within that stretch it comes nearest at 1.79 eV, where ε is −4.4 + 27i along a, 6.4 + 34i along b and −4.3 + 24i along c."]}, "run_times": {"this_property": ["r²SCAN single point with independent-particle optics (8 atoms, 810 k-points, 46 empty bands, k·p interpolation between the k-points): 6.0 min on 4 vCPUs (Intel Xeon 6975P-C)."]}}